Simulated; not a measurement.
{"formula": "GaAlO3", "space_group": "R32", "property": "surface energy and band edges", "of": {"face": "(0 1 -1 2)", "termination": "2 O, with GaAl at 0.35 Å beneath it as cut"}, "method": {"name": "r²SCAN on a slab, with HSE06 for the band edges that are marked so", "program": "dft", "known_error": "In our tests on ten faces, ionisation energies were on average 0.4 eV off in HSE06 and 0.8 in r²SCAN, and up to 1.1 and 1.7 too low (MgO), and seven faces' affinities 0.3 and 0.4 eV off on average, and up to 0.9 and 1.2; the surface energy is untested."}, "notes": ["The band edges are the crystal's own, and leave out the face's states in the gap.", "The cut breaks 7.8 Al–O (1.87 Å) and 7.8 Ga–O (1.91 Å) bonds per nm², for the two new faces together.", "The slab is bare and stoichiometric. A learned potential (PET-OMat) chose its cut and starting positions, from which r²SCAN relaxed it, with its middle held. A reconstruction may have been missed.", "The remaining notes are on the crystal's structure and ground state.", "The gap in r²SCAN is typically 20 to 30% too narrow, by our tests."], "values": {"surface_energy_J_per_m2": 1.71, "ionisation_energy_eV": 7.23, "electron_affinity_eV": 2.27, "ionisation_energy_hse06_eV": 7.93, "electron_affinity_hse06_eV": 1.9, "gap_at_face_eV": 3.95, "filled_surface_states_above_valence_top_eV": 0.47, "empty_surface_states_below_conduction_bottom_eV": 0.54, "tensile_surface_stress_averaged_over_directions_N_per_m": 0.8, "outer_atoms_move_out_from_slab_middle_A": {"O": -0.05}}, "structure": {"cell": {"a": 4.876, "c": 13.212}, "sites": [["Ga", "6c", 0, 0, 0.1043], ["Al", "6c", 0, 0, 0.3971], ["O", "9d", 0.3165, 0, 0], ["O", "9e", 0.7055, 0, 0.5]], "relaxed_in": "r²SCAN", "starting_structure": "an ordered model of a disordered alloy, made by putting other elements into a structure from the Materials Project or the Crystallography Open Database and relaxing it with the learned potential PET-OMat", "slab": {"atoms": 50, "thickness_A": 17.8, "surface_cell": {"a": 4.88, "b": 5.23, "gamma": 90.0}}}, "ground_state": {"method": "r²SCAN", "program": "dft", "energy_above_hull_meV_per_atom": 20, "magnetic_order": "none"}, "run_times": {"this_property": ["The learned potential PET-OMat, first guess at the structure, which DFT may not use (10 atoms): 9 s on 4 vCPUs (Intel Xeon).", "The learned potential PET-OMat, screening and relaxations of candidate slabs, 3 runs (at most 128 atoms): from 59 s (1 face) to 11 min (13 faces) on 16 vCPUs (AMD EPYC), summing to 14 min.", "r²SCAN single point, 6 runs (cell with vacuum): from 11 s (50 atoms, 25 k-points) to 24 s (50 atoms, 20 k-points) on 16 vCPUs, summing to 95 s.", "r²SCAN single point, 8 runs: from 6 s (10 atoms, 150 k-points) to 25 s (30 atoms, 20 k-points, cell with vacuum) on 4 vCPUs, summing to 1.9 min.", "r²SCAN relaxation in a fixed cell, 6 runs (16 k-points, cell with vacuum): from 8 s (30 atoms, 6 steps) to 25 s (50 atoms, 6 steps) on 16 vCPUs (AMD EPYC), summing to 1.7 min.", "r²SCAN single point with band energies, 3 runs (50 atoms, cell with vacuum): from 21 s (25 k-points, bands at 14 k-points) to 52 s (20 k-points, bands at 38 k-points) on 16 vCPUs, summing to 1.9 min.", "r²SCAN single point with band energies, 2 runs (10 atoms, bands at 1 k-point): 6 s (4×4×4 k-mesh) and 6 s (108 k-points) on 4 vCPUs (AMD EPYC).", "HSE06 single point with band energies (10 atoms, 4×4×4 k-mesh, bands at 3 k-points): 12 s on 16 vCPUs (Intel Xeon).", "HSE06 single point, 3 runs (30 atoms, 9 k-points, cell with vacuum): 45 s to 2.3 min each on 16 vCPUs, summing to 4.2 min.", "Together these used 6.3 vCPU-hours.", "These runs were for 3 cuts of its faces together."]}}